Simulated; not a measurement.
{"formula": "Nb2FePdSn2", "space_group": "I-42d", "property": "Seebeck coefficient against doping and temperature", "of": {"carriers": "holes"}, "method": {"name": "Boltzmann equation at a constant relaxation time, on HSE06's bands with spin–orbit coupling, as our own script fitted them to its levels and r²SCAN's", "program": "The DFT code and BoltzTraP2 26.3.1", "known_error": "In our tests on 16 doped crystals with gaps under 1 eV in r²SCAN, it missed 66 measured coefficients by 20 μV/K in the median, and nine in ten by under 70."}, "notes": ["BoltzTraP2 interpolated the bands from 111 k-points that symmetry leaves distinct, and misses further points near the edges by about 3 meV.", "In an intermetallic compound of a transition metal, HSE06 can make the gap far too wide.", "Each mass is that of one parabolic band with as many holes and the same conductivity or Seebeck coefficient. Those are of the holes alone, and count the undoped crystal's own among them.", "The values without an axis are for grains of all orientations side by side.", "While one sign of carrier conducts, the coefficient depends on how the relaxation time changes with energy, and not on its length. The second set of values has scattering in proportion to the density of states, which in doped crystals missed measurements by more, nearly always falling short, and sometimes had the wrong sign.", "Doping only moves the Fermi level in the static crystal's bands, which is crude at 10²¹ per cm³. Phonon drag and polarons are left out, and whether the crystal can be so doped or so heated isn't calculated.", "The remaining notes are on the crystal's structure and ground state.", "r²SCAN puts the magnetic metals Cr, Fe and Co too low in energy beside many of their compounds, so one that has been made can seem unstable, most of all where that element is among its competing phases.", "In an intermetallic compound, boride, carbide or silicide of a transition metal, the gap in r²SCAN can be too wide as well as too narrow."], "caution": "Some of these results are doubtful; see the notes after them.", "structure": {"cell": {"a": 6.101, "c": 12.091}, "sites": [["Nb", "8d", 0.2289, 0.25, 0.125], ["Fe", "4a", 0, 0, 0], ["Pd", "4b", 0, 0, 0.5], ["Sn", "8d", 0.7554, 0.25, 0.125]], "relaxed_in": "r²SCAN", "starting_structure": "a calculated one from the Open Quantum Materials Database"}, "values": {"net_doping_per_cm3": [1e+18, 1e+19, 1e+20, 1e+21], "seebeck_coefficient_microvolt_per_K": {"300 K": [639, 441, 246, 80], "600 K": [701, 521, 324, 139], "900 K": [40, 484, 372, 184]}, "seebeck_coefficient_with_scattering_by_density_of_states_microvolt_per_K": {"300 K": [589, 391, 202, 64], "600 K": [626, 478, 283, 101], "900 K": [-238, 329, 321, 131]}, "seebeck_coefficient_by_axis_microvolt_per_K": {"a": {"300 K": [640, 442, 247, 80], "600 K": [704, 521, 324, 138], "900 K": [117, 498, 370, 181]}, "c": {"300 K": [615, 418, 228, 81], "600 K": [632, 528, 335, 171], "900 K": [-399, 269, 408, 234]}}, "conductivity_over_relaxation_time_1e18_per_ohm_m_s": {"300 K": [0.021, 0.21, 2.1, 21], "600 K": [0.021, 0.2, 2.0, 19], "900 K": [0.1, 0.21, 1.9, 18]}, "conductivity_over_relaxation_time_by_axis_1e18_per_ohm_m_s": {"a": {"300 K": [0.029, 0.3, 3.0, 30], "600 K": [0.029, 0.29, 2.9, 28], "900 K": [0.13, 0.29, 2.7, 25]}, "c": {"300 K": [0.0031, 0.031, 0.3, 2.5], "600 K": [0.003, 0.028, 0.28, 2.7], "900 K": [0.045, 0.04, 0.29, 3.0]}}, "undoped_seebeck_coefficient_microvolt_per_K": {"600 K": -114, "900 K": -86}, "undoped_seebeck_coefficient_with_scattering_by_density_of_states_microvolt_per_K": {"600 K": -468, "900 K": -315}, "undoped_seebeck_coefficient_by_axis_microvolt_per_K": {"a": {"600 K": -8, "900 K": -9}, "c": {"600 K": -642, "900 K": -456}}, "undoped_conductivity_over_relaxation_time_1e18_per_ohm_m_s": {"600 K": 0.0042, "900 K": 0.1}, "undoped_conductivity_over_relaxation_time_by_axis_1e18_per_ohm_m_s": {"a": {"600 K": 0.0052, "900 K": 0.13}, "c": {"600 K": 0.0021, "900 K": 0.053}}, "undoped_carriers_of_each_sign_per_cm3": {"600 K": 8.5e+16, "900 K": 2.2e+18}, "fermi_level_below_the_valence_band_top_eV": {"300 K": [-0.13, -0.07, 0.0, 0.11], "600 K": [-0.31, -0.19, -0.06, 0.1], "900 K": [-0.43, -0.33, -0.15, 0.06]}, "conductivity_mass_in_electron_masses": {"300 K": [1.4, 1.4, 1.3, 1.4], "600 K": [1.4, 1.4, 1.4, 1.4], "900 K": [1.5, 1.5, 1.5, 1.6]}, "seebeck_mass_in_electron_masses": {"300 K": [3.1, 3.1, 3.1, 2.8], "600 K": [2.9, 2.9, 2.9, 2.7], "900 K": [2.8, 2.8, 2.8, 2.8]}, "highest_power_factor_over_relaxation_time_1e10_W_per_m_K2_s": {"300 K": 16, "600 K": 38, "900 K": 60}, "doping_at_that_power_factor_per_cm3": {"300 K": 4e+20, "600 K": 8e+20, "900 K": 1e+21}, "seebeck_coefficient_at_that_power_factor_microvolt_per_K": {"300 K": 142, "600 K": 156, "900 K": 184}, "gap_of_these_bands_eV": 0.81}, "ground_state": {"method": "r²SCAN", "program": "dft", "energy_above_hull_meV_per_atom": 48, "magnetic_order": "none"}, "notes_on_the_results": {"notes": ["The bands are r²SCAN's, corrected by a fit to HSE06's own levels at 47 k-points. Near the edges the fit misses a point that is left out of it by about 14 meV, on average.", "The bands have a gap of 0.81 eV, against a gap of 0.65 eV in r²SCAN with spin–orbit coupling. HSE06 was made self-consistent on a thin k-mesh, which can widen a narrow gap by about 0.05 eV.", "Within 0.3 eV of their top, the valence bands have maxima at the zone-boundary point k = (0.5, 0.5, 0.5) (2 valleys, in one spin–orbit branch), at the zone-boundary point k = (0.5, 0.5, 0) (one valley, in one spin–orbit branch, 0.02 eV lower), at the zone-boundary point k = (0.5, 0.5, 0.5) (2 valleys, in one spin–orbit branch, 0.03 eV lower), at the zone-boundary point k = (0.5, 0.5, 0) (2 valleys, in one spin–orbit branch, 0.06 eV lower) and further off at other points. Here k is in the reciprocal axes of the conventional cell. Valleys with a barrier of under 15 meV between them count as one. Where the coupling parts the spins, a valley that is named for a point may lie beside it.", "The undoped crystal's own electrons and holes change the coefficient by 10 μV/K or more up to 10¹⁸ per cm³ at 600 K and up to 10¹⁹ at 900 K, and the second set's often at heavier doping and lower temperature too. Those values hang on the gap, and on giving electrons and holes the same relaxation time.", "The undoped values hang on the gap, and the coefficient above all on the assumption that electrons and holes have the same relaxation time. At 600 K they hold only for a perfect crystal, since a real one's defects can outnumber so few carriers. At 300 K the gap is too wide for the sums to give them.", "The highest power factor is sought among the dopings of 10¹⁷ to 10²¹ per cm³ that give the coefficient the carriers' own sign, and leave the Fermi level within 0.5 eV of the gap. At 900 K it is still rising at one of those limits."]}, "run_times": {"this_property": ["r²SCAN+SOC single point with band energies, 5 runs (12 atoms, 75 k-points): from 18 s (bands at 5 k-points) to 37 s (bands at 44 k-points) on 16 vCPUs (AMD EPYC), summing to 2.4 min.", "Gaussian-process model of a hybrid's correction to the bands, 4 runs: 1 to 2 s each on 4 vCPUs (AMD EPYC), summing to 7 s.", "HSE06+SOC single point with band energies, 4 runs (12 atoms, 16 k-points, light settings): from 2.9 min (bands at 9 k-points) to 3.3 min (bands at 12 k-points) on 16 vCPUs (AMD EPYC), summing to 13 min.", "BoltzTraP2, band interpolation and Boltzmann transport (12 atoms, 32 bands, 111 irreducible k-points): 10 s on 4 vCPUs (AMD EPYC).", "BoltzTraP2, band interpolation and search for valleys (12 atoms, 32 bands, 111 irreducible k-points): 2 s on 4 vCPUs (AMD EPYC).", "Together these used 4.0 vCPU-hours."]}}